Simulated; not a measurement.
{"formula": "Sr2Bi2O2Se3", "space_group": "C2/m", "property": "point defect", "of": {"defect": "N on Se's site", "site": ["Se", "2a", 0, 0, 0]}, "method": {"name": "DD-RSH-CAM supercell at one k-point, with the atoms held where r²SCAN left them after a search in PBEsol, and corrected for its size", "program": "VASP 6.6.1, with our DFT code for the band gap and the permittivities, our DFT code for the step to the valence-band top, and pydefect 0.10.1 for the correction", "known_error": "Four deep acceptors' levels were 0.4 to 1.2 eV deeper than measured. Any check of this hybrid's levels against measurement, here or in the notes, used r²SCAN's step from the supercell's highest filled level to the valence-band top. None was repeated with the hybrid's own step, which is used here. That step is calculated in our DFT code, and is taken to be the same in VASP."}, "notes": ["Charges from +1 to −1 were calculated, in a supercell of 54 atoms whose images lie 10.2 Å apart. There, at one mean-value k-point, away from Γ, VASP relaxed eleven defect structures with PBEsol, and then, with r²SCAN, the best at each charge that the defect held. A relaxation stops, often at its first step in the second functional, once it is predicted to gain under 4 meV more in the first or 8 meV in the second, and that gain is counted. One that runs out of steps may have up to 50 meV left. The size correction (after Kumagai and Oba) uses a static permittivity of 12 to 83 by axis. Of two sites it is on the one that is lowest at a charge of −1, by 0.01 eV in PBEsol. Its other charges were started only there, and on another site its levels may differ.", "Only the nearest neighbours are listed, so longer bonds may be left out.", "In our tests on nine oxides of Zn, Cd or main-group metals, DD-RSH-CAM's gap was always wider than the measured one, by 0.7 eV on average. So this gap may be too wide, and levels may lie nearer one edge or both than is given.", "The remaining notes are on the crystal's structure and ground state.", "Without spin–orbit coupling, the gap in r²SCAN of a compound of Pb, Bi or Po can be far wider than the real one, as it is in PbTe and Bi₂Te₃.", "With spin–orbit coupling a gap in r²SCAN is usually too narrow, so it needn't be nearer the real one than the gap without."], "structure": {"cell": {"a": 13.566, "b": 4.101, "c": 9.581, "beta": 123.17}, "sites": [["Sr", "4i", 0.1069, 0, 0.3977], ["Bi", "4i", 0.3086, 0, 0.8624], ["O", "4i", 0.3126, 0, 0.6479], ["Se", "2a", 0, 0, 0], ["Se", "4i", 0.3714, 0, 0.2858]], "relaxed_in": "r²SCAN", "starting_structure": "a measured one from the Crystallography Open Database"}, "values": {"host_band_gap_eV": 1.8, "stable_charges": [1, -1], "transition_levels": [{"charges": "+1/-1", "above_valence_band_eV": null, "below_conduction_band_eV": null}]}, "ground_state": {"method": "r²SCAN", "program": "our DFT code", "energy_above_hull_meV_per_atom": 0, "magnetic_order": "none"}, "notes_on_the_results": {"notes": ["VASP then ran DD-RSH-CAM on two of the defect's structures and on the perfect cell, with the atoms held. Those are the states that were stable in r²SCAN or might become so, and the hybrid hasn't tested any other charge. The valence-band top is the perfect cell's highest level, moved by DD-RSH-CAM's own step from its k-point to the true top, and the gap of 1.8 eV is DD-RSH-CAM's by our DFT code. These values leave out spin–orbit coupling, which narrows the ground state's gap by 0.45 eV. The step from the perfect cell's highest filled level to the valence-band top is 0.49 eV, by two DD-RSH-CAM runs in our DFT code on r²SCAN's structures: the perfect supercell at its one k-point, and the crystal's own cell on a k-mesh. Having only one k-point shifts that level, usually downwards through the exact exchange, and counting the step from it cancels that error. DD-RSH-CAM's share of exact exchange falls from 100% at short range to 12% at long range, which is the inverse of the crystal's electronic permittivity, and is half way between at 0.4 Å.", "As the Fermi level rises through the gap, the defect's charge goes from +1 to −1.", "At a charge of −1, it has 4 Bi at 2.24 to 3.15 Å, 1 Sr at 2.81 Å and 2 O at 3.19 Å, where Se had 4 Bi at 2.99 Å, 2 Sr at 3.25 Å and 4 O at 3.56 Å (of which 1 Sr is now 3.57 Å away and 2 O are now 3.82 Å away), and lies 0.4 Å off the site. At a charge of +1, it has 3 Bi at 2.19 to 3.19 Å, 2 Sr at 2.84 to 3.40 Å and 2 O at 3.19 Å, where Se had 4 Bi at 2.99 Å, 2 Sr at 3.25 Å and 4 O at 3.56 Å (of which 1 Bi is now 3.33 Å away and 2 O are now 3.82 to 3.86 Å away), and lies 0.4 Å off the site, and one Se atom has moved 0.9 Å towards the defect's site, and two Se have formed a bond of 2.45 Å.", "With two or more holes, this defect may have a lower structure than the search found, since the atoms around it can then bond or move in more ways than were tried. So the values that this is likeliest to change aren't given, and the others are for the structures that were found.", "The remaining notes are on the crystal's structure and ground state.", "The crystal's relaxation began in space group P2_1/c with 18 atoms in the primitive cell, and ended within 0.03 Å of the higher symmetry of space group C2/m."]}, "run_times": {"this_property": ["Our DFT code, r²SCAN DFPT permittivity and Born charges with their ground state (9 atoms, 81 k-points, 375-point k-mesh for the density and further k-points of its own for the field's response): 2.3 min on 16 vCPUs (AMD EPYC).", "Our DFT code, RPA@r²SCAN dielectric matrix at one q-point with its ground state (9 atoms, 3 k-points, 931 empty bands, 150 eV screening cutoff): 18 s on 16 vCPUs (AMD EPYC).", "Our DFT code, DD-RSH-CAM single point (9 atoms, 81 k-points): 2.2 min on 16 vCPUs (AMD EPYC).", "Our DFT code, DD-RSH-CAM's screened stand-in single point with band energies (9 atoms, 81 k-points, bands at 5 k-points): 2.6 min on 16 vCPUs (AMD EPYC).", "Our DFT code, r²SCAN single point (9 atoms, 48 k-points): 8 s on 4 vCPUs (AMD EPYC).", "Our DFT code, HSE06 single point with band energies (9 atoms, 81 k-points, bands at 5 k-points): 2.6 min on 16 vCPUs (AMD EPYC).", "Our DFT code, r²SCAN single point with band energies (9 atoms, 108 k-points, bands at 4 k-points): 24 s on 4 vCPUs (AMD EPYC).", "Our DFT code, r²SCAN DFPT Γ-point phonons, permittivity and Born charges with their ground state (9 atoms, 81 k-points, 375-point k-mesh for the density and further k-points of its own for the field's response): 1.9 min on 16 vCPUs (AMD EPYC).", "pydefect, finite-size charge corrections, 20 runs: 2 to 8 s each on 4 vCPUs (AMD EPYC), summing to 66 s.", "Our DFT code, DD-RSH-CAM single point of the perfect supercell for the step to the valence-band top (54 atoms, 1 k-point): 63 s on 16 vCPUs (Intel Xeon).", "Our DFT code, DD-RSH-CAM single point with band edges for the step to the valence-band top (9 atoms, 84 k-points): 27 s on 16 vCPUs (Intel Xeon).", "Its runs, timed or not, include those on the perfect crystal, and the semilocal search for the defect's structures."]}}